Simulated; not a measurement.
{"formula": "C14H13BrF4N2O", "space_group": "P-1", "property": "refractive index and optical absorption", "method": {"name": "r²SCAN+rVV10 by independent particles, moved to HSE06's gap, without excitons, local fields, phonons or spin–orbit coupling", "program": "dft", "known_error": "In our tests on three crystals of molecules or rare-gas atoms the refractive index was 6 to 9% too high, partly because their relaxed cells are denser than the measured ones."}, "notes": ["Local fields, which are strong in a molecule or a molecular ion, would lower the index most along its bonds, and can halve the birefringence, though they hardly changed a carbonate's.", "The onsets rest on HSE06's gap, which is too narrow in such crystals, and leave out excitons, which lower a real edge and so take back much of that error, or reverse it. In our two tests, that gap lay 0.3 and 0.4 eV above the measured edge of absorption.", "Coordinates of k are in the reciprocal axes of the conventional cell.", "The remaining notes are on the crystal's structure and ground state.", "In a crystal of molecules, the gap in r²SCAN+rVV10 was typically 35 to 45% narrower than by G₀W₀ in our tests."], "structure": {"cell": {"a": 4.481, "b": 11.971, "c": 13.24, "alpha": 81.87, "beta": 82.57, "gamma": 88.81}, "sites": [["C", "2i", 0.0404, 0.3647, 0.2673], ["C", "2i", 0.0524, 0.656, 0.824], ["C", "2i", 0.0685, 0.697, 0.6378], ["C", "2i", 0.1144, 0.0794, 0.636], ["C", "2i", 0.09, 0.9669, 0.1386], ["C", "2i", 0.1077, 0.8468, 0.3111], ["C", "2i", 0.2126, 0.8707, 0.2057], ["C", "2i", 0.2396, 0.3549, 0.8343], ["C", "2i", 0.2586, 0.7408, 0.8254], ["C", "2i", 0.2776, 0.7811, 0.6404], ["C", "2i", 0.3701, 0.8021, 0.7317], ["C", "2i", 0.4211, 0.6901, 0.3238], ["C", "2i", 0.4775, 0.4087, 0.607], ["C", "2i", 0.4701, 0.2841, 0.7808], ["H", "2i", -0.0197, 1.0047, 0.3605], ["H", "2i", 0.0504, 0.3757, 0.7908], ["H", "2i", 0.1326, 0.0548, 0.8787], ["H", "2i", 0.0643, 0.0429, 0.1755], ["H", "2i", 0.079, 0.7155, 0.4847], ["H", "2i", 0.1739, 0.1144, 0.5558], ["H", "2i", 0.1552, 0.3108, 0.9098], ["H", "2i", 0.2375, 0.9851, 0.0663], ["H", "2i", 0.2979, 0.456, 0.6453], ["H", "2i", 0.3192, 0.0685, 0.6731], ["H", "2i", 0.3384, 0.4346, 0.845], ["H", "2i", 0.3343, 0.5339, 0.4211], ["H", "2i", 0.3989, 0.3804, 0.5402], ["O", "2i", 0.0322, 0.3257, 0.4471], ["N", "2i", 0.2126, 0.7566, 0.3672], ["N", "2i", 0.4224, 0.8055, 0.1624], ["Br", "2i", 0.3704, 0.774, 0.9499], ["F", "2i", 0.0596, 0.4078, 0.0891], ["F", "2i", 0.2429, 0.4463, 0.2648], ["F", "2i", 0.3865, 0.8448, 0.5521], ["F", "2i", 0.4294, 0.1154, 0.2723]], "relaxed_in": "r²SCAN+rVV10", "starting_structure": "a measured one from the Crystallography Open Database"}, "values": {"refractive_index_at_long_wavelengths": 1.72, "electronic_permittivity": 2.95, "refractive_index_at_589_nm": 1.76, "refractive_index_at_589_nm_by_polarisation": {"nearly perpendicular to the bc plane": 1.67, "at 7° from b": 1.73, "nearly perpendicular to the ab plane": 1.87}, "birefringence_at_long_wavelengths": 0.181, "birefringence_at_589_nm": 0.198, "abbe_number": 24, "onset_of_direct_absorption_at_1_per_μm_eV": 4.34, "onset_above_band_gap_eV": 0.26, "onset_of_direct_absorption_at_10_per_μm_eV": 4.4, "direct_absorption_at_589_nm_per_μm": 0, "efficiency_of_an_ideal_solar_cell_0.5_μm_thick_by_direct_absorption_percent": 0.0}, "ground_state": {"method": "r²SCAN+rVV10", "program": "dft", "energy_above_hull_meV_per_atom": 331, "magnetic_order": "none"}, "notes_on_the_results": {"notes": ["Every transition is moved up by 0.97 eV, which makes the least direct gap 4.09 eV, as in HSE06. That is also its band gap, to within 0.02 eV.", "The transition across r²SCAN+rVV10's least direct gap, at the zone-boundary point k = (0.5, 0, 0.5), is forbidden or nearly so: its Kane energy 2|p|²/m is under 0.01 eV. The first transition at that point whose mean Kane energy is 1 eV or more lies 0.28 eV higher.", "Some polarisation reaches 1 per μm at 4.32 eV, and at 5.30 eV all of them do, a spread of 0.98 eV. The first polarisation lies at 50° from a and the last at 38° from a, 87° apart.", "Up to 11 eV, the mean ε₂, smoothed by 0.1 eV, has peaks of 1.2 at 4.5 eV, 5.0 at 5.8 eV, 2.4 at 7.8 eV and 1.5 at 9.2 eV."]}, "run_times": {"this_property": ["HSE06 single point with band energies (70 atoms, 10 k-points, bands at 6 k-points): 26 s on 32 vCPUs (Intel Xeon).", "r²SCAN+rVV10 single point with independent-particle optics (70 atoms, 28 k-points, 289 bands, k·p interpolation between the k-points): 66 s on 16 vCPUs (Intel Xeon).", "r²SCAN+rVV10 single point with independent-particle optics (70 atoms, 28 k-points, 1 k-point for the optics, 98 empty bands): 37 s on 16 vCPUs (Intel Xeon).", "Together these used 41 vCPU-minutes."]}}